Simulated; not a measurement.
{"formula": "Tl2PtF5", "space_group": "Immm", "property": "effective masses", "method": {"name": "r²SCAN without spin–orbit coupling or phonons, as the bare bands' conductivity masses, averaged over each edge's carriers at 300 K", "program": "The DFT code and BoltzTraP2 26.3.1", "known_error": "We have no test on magnets, whose masses depend strongly on the functional."}, "notes": ["A carrier's mass is the harmonic mean over directions.", "The distance to the next band is the least at one k-point, among the states within 0.1 eV of the edge.", "Spin–orbit coupling on its heavy atoms can change the masses markedly.", "The moments are held in their order, which a real crystal may have lost at 300 K. Another order, even of nearly the same energy, can halve or double a heavy mass.", "Values are capped at 50 mₑ. A heavier mass is only rough, and the interpolation's noise can make it far too light.", "The remaining notes are on the crystal's structure and ground state.", "The ground state leaves out spin–orbit coupling, which may narrow its gap.", "r²SCAN can choose the wrong magnetic order, or give one to a crystal that really has none."], "caution": "Some of these results are doubtful; see the notes after them.", "structure": {"cell": {"a": 4.503, "b": 5.923, "c": 11.07}, "sites": [["Tl", "4i", 0, 0, 0.3453], ["Pt", "2a", 0, 0, 0], ["F", "2b", 0, 0.5, 0.5], ["F", "8l", 0, 0.2296, 0.1303]], "relaxed_in": "r²SCAN", "starting_structure": "a calculated one from the Alexandria database"}, "values": {"electron_mass_mₑ": 0.54, "electron_masses_by_direction_mₑ": {"along a": 0.18, "along b": "over 50", "along c": "over 50"}, "electron_density_of_states_mass_mₑ": 6.9, "effective_density_of_conduction_states_at_300_K_per_cm3": 4.6e+20, "distance_to_the_next_conduction_band_of_its_spin_eV": 0.45, "hole_mass_mₑ": 0.39, "hole_masses_by_direction_mₑ": {"along a": 0.13, "along b": "over 50", "along c": "over 50"}, "hole_density_of_states_mass_mₑ": 7.1, "effective_density_of_valence_states_at_300_K_per_cm3": 4.8e+20, "distance_to_the_next_valence_band_of_its_spin_eV": 0.83}, "ground_state": {"method": "r²SCAN", "program": "dft", "energy_above_hull_meV_per_atom": 99, "magnetic_order": "antiferromagnetic"}, "notes_on_the_results": {"notes": ["Electrons: 0.18 mₑ along a, 150 along b and 630 along c, with a harmonic mean of 0.54. Their density-of-states mass, with all bands and valleys, is 6.94 mₑ. At the edge's own wavevector, the next band of its spin lies 0.61 eV higher. Among the states within 0.1 eV of the edge, that vertical distance falls to about 0.45 eV.", "Holes: 0.13 mₑ along a, 1100 along b and 1600 along c, with a harmonic mean of 0.39. Their density-of-states mass, with all bands and valleys, is 7.11 mₑ. At the edge's own wavevector, the next band of its spin lies 1.02 eV lower. Among the states within 0.1 eV of the edge, that vertical distance falls to about 0.83 eV.", "The gap of these bands, 1.15 eV, is well under HSE06's, 2.58, so a light band's mass is probably too light.", "The magnetic cell is twice as large as the crystal's primitive cell. That folds the bands, so the next band can be the same one, brought from another wavevector.", "The remaining notes are on the crystal's structure and ground state.", "Without a U, the gap in r²SCAN of a compound with moments on an open d shell can be several times too narrow.", "The ground state leaves out spin–orbit coupling, which is strong on Pt, and can change or remove the moments, and with them the order and any gap."]}, "run_times": {"this_property": ["r²SCAN single point with band energies, 7 runs (16 atoms, 128 k-points, spin-polarised): from 12 s (bands at 2 k-points) to 53 s (bands at 320 k-points) on 16 vCPUs (Intel Xeon), summing to 4.1 min.", "BoltzTraP2, band interpolation and Boltzmann transport (16 atoms, 6 bands, 731 irreducible k-points): 26 s on 4 vCPUs (AMD EPYC).", "Together these used 68 vCPU-minutes."]}}